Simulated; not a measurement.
{"material": "amorphous Hf₀.₉Ca₀.₁O₁.₁₆N₀.₅ on 4H-SiC", "family": "amorphous insulators on GaN and silicon carbide", "design": {"channel": "4H-SiC", "host": "Hf", "guest": "Ca", "share": 0.1, "nitrogen": 0.3}, "what": "one periodic stack of amorphous Hf₀.₉Ca₀.₁O₁.₁₆N₀.₅ and 4H-SiC(0001), with two interfaces", "formula": "Ca4Hf34C120H24N22O51Si120", "method": "Quenched from the melt with the learned potential PET-MAD, and partly relaxed in r²SCAN with the channel's inner planes held. The barriers use this stack's line-up, HSE06 edges for the channel, and dielectric-dependent PBE0 edges for the vibrating glass. The channel is two mirrored halves, whose backs are capped with hydrogen and face each other across a gap.", "check_against_measurements": {"summary": "Barriers for holes were compared with 18 photoemission values from three groups, mostly of simple oxides on GaN. A change of insulator within one group's values was 0.63 eV off, against 1.03 eV for predicting no change, but among the metal oxides alone it was hardly better than predicting no change. Barriers for electrons failed the same check (1.6 eV off, no better than no change), and oxynitrides, the interface's own dipole and the other properties are unchecked.", "properties": {"barrier for holes": {"bar": "missed, with an error in a change of 0.63 eV, where 0.5 was allowed and predicting no change gives 1.03", "least_change_taken_as_resolved": "0.65 eV"}}, "failed": {"barrier for electrons": "an error in a change of 1.63 eV, against a bar of 0.50 and 1.60 for predicting no change"}}, "known_limit": "Against 12 measured cases on GaN and SiC, ten of this method's conduction edges were within about 0.8 eV, as often high as low. MgO's was about 3 eV too low, and that of an oxide of Al and Ti 1.5 eV too high. So a change in the barrier for electrons between insulators was no better than predicting none.", "caveats": ["By our own rule, a cell is partly crystallised if its cations' strongest Bragg peak is over half a perfect crystal's. Glassy ones have 0.15 to 0.4 of it, and some lie between.", "The hybrid's gaps of these glasses can miss those of real films by about 2 eV either way. Silica's is 9.9 eV against a measured 8.9 (Afanas'ev and Stesmans, 2000), and MgO's barriers on GaN are 2.3 eV for holes and 0.1 for electrons, against a measured 1.2 and 2.8 (Supardan and colleagues, 2019)."], "against_photoemission": "This very pair wasn't compared. In the check's HfO₂ on 4H-SiC, the insulator's conduction edge over the channel's valence edge is 0.23 eV above one group's measured value, and the barrier for holes is 0.57 eV above one group's measured value. Nitrogen moves the valence edge, and this design may miss by another amount.", "quench_ps": 13.8, "partly_crystallised": false, "strongest_bragg_peak_of_the_cations": 0.25, "barriers_ev": {"electrons": 0.522, "holes": 0.578}, "r2scan_gap_at_one_k_point_ev": 1.387, "largest_force_left_ev_angstrom": 0.092, "structure_from_learned_potential": {"lattice_angstrom": [[9.228, 5.328, 0.0], [-9.228, 5.328, 0.0], [0.0, 0.0, 44.058]], "sites_fractional": [["Si", 0.9985, 0.5028, 0.6219], ["Si", 0.1655, 0.8391, 0.6235], ["Si", 0.9945, 0.0019, 0.6243], ["Si", 0.1585, 0.3298, 0.6231], ["Si", 0.3344, 0.6723, 0.6241], ["Si", 0.3297, 0.1722, 0.6215], ["Si", 0.4986, 0.5034, 0.6142], ["Si", 0.6666, 0.8434, 0.6237], ["Si", 0.4988, 0.003, 0.6219], ["Si", 0.6658, 0.3373, 0.6221], ["Si", 0.8346, 0.6685, 0.6233], ["Si", 0.8318, 0.1718, 0.6215], ["C", 0.1673, 0.6709, 0.6087], ["C", 0.3328, 0.0048, 0.6082], ["C", 0.1621, 0.1664, 0.608], ["C", 0.33, 0.5017, 0.6088], ["C", 0.4995, 0.8364, 0.6081], ["C", 0.4989, 0.3362, 0.6071], ["C", 0.6673, 0.6728, 0.6098], ["C", 0.8312, 0.0034, 0.6078], ["C", 0.6638, 0.1697, 0.6079], ["C", 0.8319, 0.5028, 0.6076], ["C", 0.9976, 0.8358, 0.6086], ["C", 0.998, 0.3369, 0.6074], ["Si", 0.1669, 0.6678, 0.5655], ["Si", 0.3327, 0.0002, 0.5652], ["Si", 0.1649, 0.1656, 0.5652], ["Si", 0.3318, 0.5001, 0.5646], ["Si", 0.4999, 0.8343, 0.5652], ["Si", 0.4997, 0.3329, 0.5639], ["Si", 0.6679, 0.6689, 0.5647], ["Si", 0.8331, 0.0006, 0.5652], ["Si", 0.6663, 0.167, 0.565], ["Si", 0.8338, 0.5007, 0.5649], ["Si", 1.0, 0.8338, 0.5656], ["Si", 0.9995, 0.3337, 0.5649], ["C", 0.1667, 0.5, 0.5507], ["C", 0.3333, 0.8333, 0.5507], ["C", 0.1667, 1.0, 0.5507], ["C", 0.3333, 0.3333, 0.5507], ["C", 0.5, 0.6667, 0.5507], ["C", 0.5, 0.1667, 0.5507], ["C", 0.6667, 0.5, 0.5507], ["C", 0.8333, 0.8333, 0.5507], ["C", 0.6667, 1.0, 0.5507], ["C", 0.8333, 0.3333, 0.5507], ["C", 0.0, 0.6667, 0.5507], ["C", 0.0, 0.1667, 0.5507], ["Si", 0.1667, 0.5, 0.5077], ["Si", 0.3333, 0.8333, 0.5077], ["Si", 0.1667, 1.0, 0.5077], ["Si", 0.3333, 0.3333, 0.5077], ["Si", 0.5, 0.6667, 0.5077], ["Si", 0.5, 0.1667, 0.5077], ["Si", 0.6667, 0.5, 0.5077], ["Si", 0.8333, 0.8333, 0.5077], ["Si", 0.6667, 1.0, 0.5077], ["Si", 0.8333, 0.3333, 0.5077], ["Si", 0.0, 0.6667, 0.5077], ["Si", 0.0, 0.1667, 0.5077], ["C", 0.1667, 0.6667, 0.4934], ["C", 0.3333, 0.0, 0.4934], ["C", 0.1667, 0.1667, 0.4934], ["C", 0.3333, 0.5, 0.4934], ["C", 0.5, 0.8333, 0.4934], ["C", 0.5, 0.3333, 0.4934], ["C", 0.6667, 0.6667, 0.4934], ["C", 0.8333, 0.0, 0.4934], ["C", 0.6667, 0.1667, 0.4934], ["C", 0.8333, 0.5, 0.4934], ["C", 0.0, 0.8333, 0.4934], ["C", 0.0, 0.3333, 0.4934], ["Si", 0.1667, 0.6667, 0.4505], ["Si", 0.3333, 0.0, 0.4505], ["Si", 0.1667, 0.1667, 0.4505], ["Si", 0.3333, 0.5, 0.4505], ["Si", 0.5, 0.8333, 0.4505], ["Si", 0.5, 0.3333, 0.4505], ["Si", 0.6667, 0.6667, 0.4505], ["Si", 0.8333, 0.0, 0.4505], ["Si", 0.6667, 0.1667, 0.4505], ["Si", 0.8333, 0.5, 0.4505], ["Si", 0.0, 0.8333, 0.4505], ["Si", 0.0, 0.3333, 0.4505], ["C", 1.0, 0.5, 0.4364], ["C", 0.1667, 0.8333, 0.4364], ["C", 0.0, 0.0, 0.4364], ["C", 0.1667, 0.3333, 0.4364], ["C", 0.3333, 0.6667, 0.4364], ["C", 0.3333, 0.1667, 0.4364], ["C", 0.5, 0.5, 0.4364], ["C", 0.6667, 0.8333, 0.4364], ["C", 0.5, 1.0, 0.4364], ["C", 0.6667, 0.3333, 0.4364], ["C", 0.8333, 0.6667, 0.4364], ["C", 0.8333, 0.1667, 0.4364], ["Si", 1.0, 0.5, 0.3934], ["Si", 0.1667, 0.8333, 0.3934], ["Si", 0.0, 0.0, 0.3934], ["Si", 0.1667, 0.3333, 0.3934], ["Si", 0.3333, 0.6667, 0.3934], ["Si", 0.3333, 0.1667, 0.3934], ["Si", 0.5, 0.5, 0.3934], ["Si", 0.6667, 0.8333, 0.3934], ["Si", 0.5, 1.0, 0.3934], ["Si", 0.6667, 0.3333, 0.3934], ["Si", 0.8333, 0.6667, 0.3934], ["Si", 0.8333, 0.1667, 0.3934], ["C", 0.1667, 0.6667, 0.3791], ["C", 0.3333, 0.0, 0.3791], ["C", 0.1667, 0.1667, 0.3791], ["C", 0.3333, 0.5, 0.3791], ["C", 0.5, 0.8333, 0.3791], ["C", 0.5, 0.3333, 0.3791], ["C", 0.6667, 0.6667, 0.3791], ["C", 0.8333, 0.0, 0.3791], ["C", 0.6667, 0.1667, 0.3791], ["C", 0.8333, 0.5, 0.3791], ["C", 0.0, 0.8333, 0.3791], ["C", 0.0, 0.3333, 0.3791], ["H", 0.1667, 0.6667, 0.3548], ["H", 0.3333, 0.0, 0.3548], ["H", 0.1667, 0.1667, 0.3548], ["H", 0.3333, 0.5, 0.3548], ["H", 0.5, 0.8333, 0.3548], ["H", 0.5, 0.3333, 0.3548], ["H", 0.6667, 0.6667, 0.3548], ["H", 0.8333, 0.0, 0.3548], ["H", 0.6667, 0.1667, 0.3548], ["H", 0.8333, 0.5, 0.3548], ["H", 0.0, 0.8333, 0.3548], ["H", 0.0, 0.3333, 0.3548], ["Si", 0.0076, 0.5022, 0.9999], ["Si", 0.1624, 0.8273, 0.0006], ["Si", 0.0003, 0.001, 0.0003], ["Si", 0.1663, 0.3278, 0.0001], ["Si", 0.3428, 0.67, 0.9987], ["Si", 0.3248, 0.1558, 0.9976], ["Si", 0.5012, 0.5003, 0.9992], ["Si", 0.6715, 0.8408, 0.0001], ["Si", 0.5015, 0.0007, 0.999], ["Si", 0.6738, 0.3363, 0.9992], ["Si", 0.8311, 0.6676, 0.0011], ["Si", 0.8382, 0.1738, 0.9994], ["C", 0.1722, 0.6671, 0.0141], ["C", 0.3315, 0.9958, 0.0137], ["C", 0.1683, 0.1651, 0.0151], ["C", 0.3342, 0.4978, 0.0136], ["C", 0.5036, 0.8367, 0.0146], ["C", 0.4994, 0.3299, 0.0117], ["C", 0.6653, 0.6677, 0.0145], ["C", 0.8366, 0.0054, 0.0147], ["C", 0.6679, 0.1684, 0.0141], ["C", 0.8381, 0.5029, 0.0141], ["C", 0.9991, 0.8325, 0.0147], ["C", 0.0043, 0.3357, 0.0148], ["Si", 0.1681, 0.6668, 0.0569], ["Si", 0.3332, 0.9994, 0.0566], ["Si", 0.1667, 0.1661, 0.0573], ["Si", 0.3335, 0.4997, 0.0566], ["Si", 0.5005, 0.8341, 0.0569], ["Si", 0.4994, 0.3321, 0.056], ["Si", 0.6658, 0.6667, 0.0571], ["Si", 0.8342, 0.0013, 0.0571], ["Si", 0.6667, 0.1668, 0.0568], ["Si", 0.8342, 0.5002, 0.057], ["Si", 0.9999, 0.8338, 0.0574], ["Si", 0.0007, 0.3337, 0.0571], ["C", 0.1667, 0.5, 0.0713], ["C", 0.3333, 0.8333, 0.0713], ["C", 0.1667, 1.0, 0.0713], ["C", 0.3333, 0.3333, 0.0713], ["C", 0.5, 0.6667, 0.0713], ["C", 0.5, 0.1667, 0.0713], ["C", 0.6667, 0.5, 0.0713], ["C", 0.8333, 0.8333, 0.0713], ["C", 0.6667, 1.0, 0.0713], ["C", 0.8333, 0.3333, 0.0713], ["C", 0.0, 0.6667, 0.0713], ["C", 0.0, 0.1667, 0.0713], ["Si", 0.1667, 0.5, 0.1143], ["Si", 0.3333, 0.8333, 0.1143], ["Si", 0.1667, 1.0, 0.1143], ["Si", 0.3333, 0.3333, 0.1143], ["Si", 0.5, 0.6667, 0.1143], ["Si", 0.5, 0.1667, 0.1143], ["Si", 0.6667, 0.5, 0.1143], ["Si", 0.8333, 0.8333, 0.1143], ["Si", 0.6667, 1.0, 0.1143], ["Si", 0.8333, 0.3333, 0.1143], ["Si", 0.0, 0.6667, 0.1143], ["Si", 0.0, 0.1667, 0.1143], ["C", 0.1667, 0.6667, 0.1286], ["C", 0.3333, 0.0, 0.1286], ["C", 0.1667, 0.1667, 0.1286], ["C", 0.3333, 0.5, 0.1286], ["C", 0.5, 0.8333, 0.1286], ["C", 0.5, 0.3333, 0.1286], ["C", 0.6667, 0.6667, 0.1286], ["C", 0.8333, 0.0, 0.1286], ["C", 0.6667, 0.1667, 0.1286], ["C", 0.8333, 0.5, 0.1286], ["C", 0.0, 0.8333, 0.1286], ["C", 0.0, 0.3333, 0.1286], ["Si", 0.1667, 0.6667, 0.1715], ["Si", 0.3333, 0.0, 0.1715], ["Si", 0.1667, 0.1667, 0.1715], ["Si", 0.3333, 0.5, 0.1715], ["Si", 0.5, 0.8333, 0.1715], ["Si", 0.5, 0.3333, 0.1715], ["Si", 0.6667, 0.6667, 0.1715], ["Si", 0.8333, 0.0, 0.1715], ["Si", 0.6667, 0.1667, 0.1715], ["Si", 0.8333, 0.5, 0.1715], ["Si", 0.0, 0.8333, 0.1715], ["Si", 0.0, 0.3333, 0.1715], ["C", 1.0, 0.5, 0.1856], ["C", 0.1667, 0.8333, 0.1856], ["C", 0.0, 0.0, 0.1856], ["C", 0.1667, 0.3333, 0.1856], ["C", 0.3333, 0.6667, 0.1856], ["C", 0.3333, 0.1667, 0.1856], ["C", 0.5, 0.5, 0.1856], ["C", 0.6667, 0.8333, 0.1856], ["C", 0.5, 1.0, 0.1856], ["C", 0.6667, 0.3333, 0.1856], ["C", 0.8333, 0.6667, 0.1856], ["C", 0.8333, 0.1667, 0.1856], ["Si", 1.0, 0.5, 0.2286], ["Si", 0.1667, 0.8333, 0.2286], ["Si", 0.0, 0.0, 0.2286], ["Si", 0.1667, 0.3333, 0.2286], ["Si", 0.3333, 0.6667, 0.2286], ["Si", 0.3333, 0.1667, 0.2286], ["Si", 0.5, 0.5, 0.2286], ["Si", 0.6667, 0.8333, 0.2286], ["Si", 0.5, 1.0, 0.2286], ["Si", 0.6667, 0.3333, 0.2286], ["Si", 0.8333, 0.6667, 0.2286], ["Si", 0.8333, 0.1667, 0.2286], ["C", 0.1667, 0.6667, 0.2429], ["C", 0.3333, 0.0, 0.2429], ["C", 0.1667, 0.1667, 0.2429], ["C", 0.3333, 0.5, 0.2429], ["C", 0.5, 0.8333, 0.2429], ["C", 0.5, 0.3333, 0.2429], ["C", 0.6667, 0.6667, 0.2429], ["C", 0.8333, 0.0, 0.2429], ["C", 0.6667, 0.1667, 0.2429], ["C", 0.8333, 0.5, 0.2429], ["C", 0.0, 0.8333, 0.2429], ["C", 0.0, 0.3333, 0.2429], ["H", 0.1667, 0.6667, 0.2672], ["H", 0.3333, 0.0, 0.2672], ["H", 0.1667, 0.1667, 0.2672], ["H", 0.3333, 0.5, 0.2672], ["H", 0.5, 0.8333, 0.2672], ["H", 0.5, 0.3333, 0.2672], ["H", 0.6667, 0.6667, 0.2672], ["H", 0.8333, 0.0, 0.2672], ["H", 0.6667, 0.1667, 0.2672], ["H", 0.8333, 0.5, 0.2672], ["H", 0.0, 0.8333, 0.2672], ["H", 0.0, 0.3333, 0.2672], ["Hf", 0.9085, 0.1364, 0.804], ["Hf", 0.0206, 0.7613, 0.8141], ["O", 0.6616, 0.3461, 0.6586], ["O", 0.4471, 0.588, 0.9007], ["N", 0.6826, 0.8601, 0.962], ["N", 0.4763, 0.9767, 0.7735], ["O", 0.2578, 0.5611, 0.8622], ["O", 0.3235, 0.3583, 0.7314], ["Hf", 0.5895, 0.4179, 0.8063], ["O", 0.1686, 0.5154, 0.714], ["N", 0.6288, 0.64, 0.7711], ["Hf", 0.0425, 0.2448, 0.8738], ["O", 0.603, 0.8307, 0.8479], ["Hf", 0.693, 0.8335, 0.746], ["N", 0.244, 0.7532, 0.903], ["N", 0.9839, 0.3301, 0.8295], ["Hf", 0.7937, 0.9108, 0.8782], ["O", 0.0086, 0.7273, 0.863], ["O", 0.6489, 0.3028, 0.7822], ["O", 0.494, 0.6889, 0.7234], ["N", 0.2955, 0.1254, 0.959], ["O", 0.3977, 0.3843, 0.7908], ["Hf", 0.8605, 0.4022, 0.8032], ["Hf", 0.2586, 0.1756, 0.8114], ["O", 0.1099, 0.9427, 0.9157], ["O", 0.0799, 0.1525, 0.7831], ["N", 0.4991, 0.0025, 0.9598], ["Hf", 0.1943, 0.4956, 0.8176], ["N", 0.9729, 0.9928, 0.6628], ["O", 0.1833, 0.0087, 0.7147], ["Ca", 0.2268, 0.9533, 0.8698], ["O", 0.6364, 0.1073, 0.8369], ["O", 0.9498, 0.5108, 0.7646], ["O", 0.1395, 0.8091, 0.9632], ["N", 0.1694, 0.8513, 0.6625], ["O", 0.6649, 0.86, 0.6612], ["O", 0.4218, 0.0879, 0.8997], ["N", 0.4347, 0.2441, 0.8408], ["Hf", 0.8597, 0.365, 0.9331], ["Hf", 0.6619, 0.7266, 0.8142], ["Hf", 0.1127, 0.1286, 0.9336], ["O", 0.8341, 0.6644, 0.6607], ["N", 0.8949, 0.5497, 0.9058], ["Hf", 0.3515, 0.0413, 0.6842], ["O", 0.4938, 0.9981, 0.6601], ["Ca", 0.4993, 0.3079, 0.936], ["O", 0.7258, 0.9259, 0.7919], ["O", 0.3624, 0.6704, 0.9626], ["O", 0.1368, 0.9774, 0.827], ["N", 0.7824, 0.7373, 0.9049], ["Hf", 0.4057, 0.5342, 0.7607], ["Hf", 0.168, 0.1617, 0.7405], ["O", 0.8296, 0.1749, 0.6583], ["Hf", 0.8643, 0.0679, 0.6896], ["Hf", 0.9583, 0.7361, 0.9293], ["O", 0.1526, 0.325, 0.6589], ["Hf", 0.3162, 0.9578, 0.9363], ["N", 0.8433, 0.2298, 0.7735], ["O", 0.3635, 0.8596, 0.8454], ["N", 0.8692, 0.849, 0.7271], ["O", 0.9176, 0.0662, 0.847], ["Hf", 0.8706, 0.6546, 0.7509], ["O", 0.8296, 0.7908, 0.8444], ["O", 0.3443, 0.1884, 0.6585], ["Ca", 0.3262, 0.4656, 0.687], ["O", 0.0167, 0.503, 0.9628], ["Hf", 0.4143, 0.7559, 0.8788], ["O", 0.0818, 0.6049, 0.8235], ["Hf", 0.0009, 0.3812, 0.7406], ["O", 0.8166, 0.3141, 0.7156], ["N", 0.8132, 0.6, 0.8031], ["O", 0.4782, 0.1303, 0.7206], ["O", 0.6962, 0.3551, 0.962], ["O", 0.3263, 0.8455, 0.7115], ["Hf", 0.9857, 0.8379, 0.689], ["N", 0.9864, 0.6583, 0.7107], ["O", 0.0257, 0.3958, 0.9002], ["O", 0.2949, 0.1168, 0.7698], ["O", 0.7081, 0.2039, 0.9055], ["N", 0.6781, 0.9929, 0.7197], ["Hf", 0.5044, 0.8389, 0.6907], ["N", 0.9259, 0.0802, 0.907], ["Hf", 0.5884, 0.2158, 0.8675], ["Hf", 0.6839, 0.0304, 0.9374], ["O", 0.1583, 0.3049, 0.9631], ["O", 0.187, 0.4576, 0.773], ["O", 0.6062, 0.8678, 0.9042], ["O", 0.5809, 0.4075, 0.8903], ["O", 0.2227, 0.3213, 0.839], ["Hf", 0.5182, 0.9222, 0.8142], ["N", 0.0898, 0.807, 0.7711], ["O", 0.7063, 0.5034, 0.7248], ["O", 0.4255, 0.6695, 0.8025], ["O", 0.7423, 0.4033, 0.8446], ["N", 0.3438, 0.6765, 0.6627], ["Hf", 0.2872, 0.9364, 0.7523], ["O", 0.5744, 0.5497, 0.8426], ["N", 0.8406, 0.1941, 0.9613], ["O", 0.824, 0.6756, 0.964], ["N", 0.2293, 0.2741, 0.9001], ["Ca", 0.2314, 0.4962, 0.932], ["Hf", 0.1566, 0.6616, 0.6874], ["Hf", 0.6092, 0.69, 0.9341], ["O", 0.013, 0.1968, 0.7214], ["Hf", 0.6431, 0.1485, 0.7471], ["O", 0.5126, 0.5081, 0.9613], ["Hf", 0.8019, 0.4701, 0.6911], ["Hf", 0.0797, 0.5939, 0.8776], ["O", 0.9927, 0.51, 0.6592], ["Hf", 0.7774, 0.5952, 0.8696], ["Hf", 0.3991, 0.4008, 0.8709]]}, "structure_after_r2scan": {"lattice_angstrom": [[9.228, 5.328, 0.0], [-9.228, 5.328, 0.0], [0.0, 0.0, 44.058]], "sites_fractional": [["Si", 0.9987, 0.5007, 0.6217], ["Si", 0.1658, 0.8374, 0.6236], ["Si", 0.9945, 0.0002, 0.6244], ["Si", 0.1586, 0.3277, 0.6229], ["Si", 0.3353, 0.6703, 0.624], ["Si", 0.33, 0.1702, 0.6214], ["Si", 0.4989, 0.5016, 0.6136], ["Si", 0.6666, 0.8416, 0.6232], ["Si", 0.4994, 0.0011, 0.6218], ["Si", 0.6663, 0.3357, 0.622], ["Si", 0.8343, 0.6662, 0.6232], ["Si", 0.8319, 0.1703, 0.6212], ["C", 0.1674, 0.6691, 0.6087], ["C", 0.3334, 0.0033, 0.6081], ["C", 0.1626, 0.1648, 0.6079], ["C", 0.3301, 0.4997, 0.6085], ["C", 0.4996, 0.835, 0.6078], ["C", 0.4992, 0.3348, 0.6069], ["C", 0.6674, 0.6711, 0.6095], ["C", 0.8318, 0.0025, 0.6076], ["C", 0.664, 0.1683, 0.6078], ["C", 0.8321, 0.5012, 0.6075], ["C", 0.9975, 0.8342, 0.6087], ["C", 0.9984, 0.3354, 0.6072], ["Si", 0.1671, 0.6677, 0.5657], ["Si", 0.3327, 0.9999, 0.5652], ["Si", 0.1648, 0.1651, 0.5653], ["Si", 0.3319, 0.4996, 0.5645], ["Si", 0.4999, 0.8341, 0.5652], ["Si", 0.4997, 0.3327, 0.5638], ["Si", 0.6678, 0.6684, 0.5646], ["Si", 0.8331, 0.0006, 0.5652], ["Si", 0.6664, 0.1668, 0.565], ["Si", 0.8339, 0.5004, 0.565], ["Si", 0.0, 0.8335, 0.5657], ["Si", 0.9995, 0.3333, 0.5649], ["C", 0.1667, 0.5, 0.5507], ["C", 0.3333, 0.8333, 0.5507], ["C", 0.1667, 1.0, 0.5507], ["C", 0.3333, 0.3333, 0.5507], ["C", 0.5, 0.6667, 0.5507], ["C", 0.5, 0.1667, 0.5507], ["C", 0.6667, 0.5, 0.5507], ["C", 0.8333, 0.8333, 0.5507], ["C", 0.6667, 1.0, 0.5507], ["C", 0.8333, 0.3333, 0.5507], ["C", 0.0, 0.6667, 0.5507], ["C", 0.0, 0.1667, 0.5507], ["Si", 0.1667, 0.5, 0.5077], ["Si", 0.3333, 0.8333, 0.5077], ["Si", 0.1667, 1.0, 0.5077], ["Si", 0.3333, 0.3333, 0.5077], ["Si", 0.5, 0.6667, 0.5077], ["Si", 0.5, 0.1667, 0.5077], ["Si", 0.6667, 0.5, 0.5077], ["Si", 0.8333, 0.8333, 0.5077], ["Si", 0.6667, 1.0, 0.5077], ["Si", 0.8333, 0.3333, 0.5077], ["Si", 0.0, 0.6667, 0.5077], ["Si", 0.0, 0.1667, 0.5077], ["C", 0.1667, 0.6667, 0.4934], ["C", 0.3333, 0.0, 0.4934], ["C", 0.1667, 0.1667, 0.4934], ["C", 0.3333, 0.5, 0.4934], ["C", 0.5, 0.8333, 0.4934], ["C", 0.5, 0.3333, 0.4934], ["C", 0.6667, 0.6667, 0.4934], ["C", 0.8333, 0.0, 0.4934], ["C", 0.6667, 0.1667, 0.4934], ["C", 0.8333, 0.5, 0.4934], ["C", 0.0, 0.8333, 0.4934], ["C", 0.0, 0.3333, 0.4934], ["Si", 0.1667, 0.6667, 0.4505], ["Si", 0.3333, 0.0, 0.4505], ["Si", 0.1667, 0.1667, 0.4505], ["Si", 0.3333, 0.5, 0.4505], ["Si", 0.5, 0.8333, 0.4505], ["Si", 0.5, 0.3333, 0.4505], ["Si", 0.6667, 0.6667, 0.4505], ["Si", 0.8333, 0.0, 0.4505], ["Si", 0.6667, 0.1667, 0.4505], ["Si", 0.8333, 0.5, 0.4505], ["Si", 0.0, 0.8333, 0.4505], ["Si", 0.0, 0.3333, 0.4505], ["C", 1.0, 0.5, 0.4364], ["C", 0.1667, 0.8333, 0.4364], ["C", 0.0, 0.0, 0.4364], ["C", 0.1667, 0.3333, 0.4364], ["C", 0.3333, 0.6667, 0.4364], ["C", 0.3333, 0.1667, 0.4364], ["C", 0.5, 0.5, 0.4364], ["C", 0.6667, 0.8333, 0.4364], ["C", 0.5, 1.0, 0.4364], ["C", 0.6667, 0.3333, 0.4364], ["C", 0.8333, 0.6667, 0.4364], ["C", 0.8333, 0.1667, 0.4364], ["Si", 1.0, 0.5, 0.3934], ["Si", 0.1667, 0.8333, 0.3934], ["Si", 0.0, 0.0, 0.3934], ["Si", 0.1667, 0.3333, 0.3934], ["Si", 0.3333, 0.6667, 0.3934], ["Si", 0.3333, 0.1667, 0.3934], ["Si", 0.5, 0.5, 0.3934], ["Si", 0.6667, 0.8333, 0.3934], ["Si", 0.5, 1.0, 0.3934], ["Si", 0.6667, 0.3333, 0.3934], ["Si", 0.8333, 0.6667, 0.3934], ["Si", 0.8333, 0.1667, 0.3934], ["C", 0.1667, 0.6667, 0.3791], ["C", 0.3333, 0.0, 0.3791], ["C", 0.1667, 0.1667, 0.3791], ["C", 0.3333, 0.5, 0.3791], ["C", 0.5, 0.8333, 0.3791], ["C", 0.5, 0.3333, 0.3791], ["C", 0.6667, 0.6667, 0.3791], ["C", 0.8333, 0.0, 0.3791], ["C", 0.6667, 0.1667, 0.3791], ["C", 0.8333, 0.5, 0.3791], ["C", 0.0, 0.8333, 0.3791], ["C", 0.0, 0.3333, 0.3791], ["H", 0.1667, 0.6667, 0.3548], ["H", 0.3333, 0.0, 0.3548], ["H", 0.1667, 0.1667, 0.3548], ["H", 0.3333, 0.5, 0.3548], ["H", 0.5, 0.8333, 0.3548], ["H", 0.5, 0.3333, 0.3548], ["H", 0.6667, 0.6667, 0.3548], ["H", 0.8333, 0.0, 0.3548], ["H", 0.6667, 0.1667, 0.3548], ["H", 0.8333, 0.5, 0.3548], ["H", 0.0, 0.8333, 0.3548], ["H", 0.0, 0.3333, 0.3548], ["Si", 0.0064, 0.5007, 0.9999], ["Si", 0.1643, 0.8253, 0.0006], ["Si", 0.9994, 0.9984, 0.0088], ["Si", 0.1647, 0.3267, 0.9996], ["Si", 0.3392, 0.6672, 0.9989], ["Si", 0.3262, 0.1528, 0.9971], ["Si", 0.4998, 0.497, 0.9987], ["Si", 0.668, 0.8345, 0.9999], ["Si", 0.5021, 0.9985, 0.999], ["Si", 0.6742, 0.3342, 0.9987], ["Si", 0.8285, 0.6637, 0.0003], ["Si", 0.8378, 0.1726, 0.9991], ["C", 0.1702, 0.6649, 0.0145], ["C", 0.3317, 0.9938, 0.0138], ["C", 0.1684, 0.1639, 0.0149], ["C", 0.333, 0.4952, 0.0132], ["C", 0.5027, 0.8338, 0.0146], ["C", 0.4993, 0.3276, 0.0113], ["C", 0.6645, 0.6644, 0.0142], ["C", 0.8346, 0.0021, 0.0146], ["C", 0.6683, 0.1667, 0.0141], ["C", 0.8373, 0.5016, 0.0139], ["C", 0.9983, 0.8297, 0.0144], ["C", 0.0037, 0.3338, 0.0145], ["Si", 0.1681, 0.6663, 0.057], ["Si", 0.3339, 0.9989, 0.0566], ["Si", 0.1678, 0.1671, 0.058], ["Si", 0.3331, 0.4994, 0.0564], ["Si", 0.5, 0.8332, 0.0568], ["Si", 0.4997, 0.3316, 0.0557], ["Si", 0.6651, 0.6655, 0.0569], ["Si", 0.8327, 0.0008, 0.058], ["Si", 0.6668, 0.1669, 0.0566], ["Si", 0.8336, 0.4998, 0.0568], ["Si", 0.9997, 0.8321, 0.0582], ["Si", 0.0007, 0.334, 0.057], ["C", 0.1667, 0.5, 0.0713], ["C", 0.3333, 0.8333, 0.0713], ["C", 0.1667, 1.0, 0.0713], ["C", 0.3333, 0.3333, 0.0713], ["C", 0.5, 0.6667, 0.0713], ["C", 0.5, 0.1667, 0.0713], ["C", 0.6667, 0.5, 0.0713], ["C", 0.8333, 0.8333, 0.0713], ["C", 0.6667, 1.0, 0.0713], ["C", 0.8333, 0.3333, 0.0713], ["C", 0.0, 0.6667, 0.0713], ["C", 0.0, 0.1667, 0.0713], ["Si", 0.1667, 0.5, 0.1143], ["Si", 0.3333, 0.8333, 0.1143], ["Si", 0.1667, 1.0, 0.1143], ["Si", 0.3333, 0.3333, 0.1143], ["Si", 0.5, 0.6667, 0.1143], ["Si", 0.5, 0.1667, 0.1143], ["Si", 0.6667, 0.5, 0.1143], ["Si", 0.8333, 0.8333, 0.1143], ["Si", 0.6667, 1.0, 0.1143], ["Si", 0.8333, 0.3333, 0.1143], ["Si", 0.0, 0.6667, 0.1143], ["Si", 0.0, 0.1667, 0.1143], ["C", 0.1667, 0.6667, 0.1286], ["C", 0.3333, 0.0, 0.1286], ["C", 0.1667, 0.1667, 0.1286], ["C", 0.3333, 0.5, 0.1286], ["C", 0.5, 0.8333, 0.1286], ["C", 0.5, 0.3333, 0.1286], ["C", 0.6667, 0.6667, 0.1286], ["C", 0.8333, 0.0, 0.1286], ["C", 0.6667, 0.1667, 0.1286], ["C", 0.8333, 0.5, 0.1286], ["C", 0.0, 0.8333, 0.1286], ["C", 0.0, 0.3333, 0.1286], ["Si", 0.1667, 0.6667, 0.1715], ["Si", 0.3333, 0.0, 0.1715], ["Si", 0.1667, 0.1667, 0.1715], ["Si", 0.3333, 0.5, 0.1715], ["Si", 0.5, 0.8333, 0.1715], ["Si", 0.5, 0.3333, 0.1715], ["Si", 0.6667, 0.6667, 0.1715], ["Si", 0.8333, 0.0, 0.1715], ["Si", 0.6667, 0.1667, 0.1715], ["Si", 0.8333, 0.5, 0.1715], ["Si", 0.0, 0.8333, 0.1715], ["Si", 0.0, 0.3333, 0.1715], ["C", 1.0, 0.5, 0.1856], ["C", 0.1667, 0.8333, 0.1856], ["C", 0.0, 0.0, 0.1856], ["C", 0.1667, 0.3333, 0.1856], ["C", 0.3333, 0.6667, 0.1856], ["C", 0.3333, 0.1667, 0.1856], ["C", 0.5, 0.5, 0.1856], ["C", 0.6667, 0.8333, 0.1856], ["C", 0.5, 1.0, 0.1856], ["C", 0.6667, 0.3333, 0.1856], ["C", 0.8333, 0.6667, 0.1856], ["C", 0.8333, 0.1667, 0.1856], ["Si", 1.0, 0.5, 0.2286], ["Si", 0.1667, 0.8333, 0.2286], ["Si", 0.0, 0.0, 0.2286], ["Si", 0.1667, 0.3333, 0.2286], ["Si", 0.3333, 0.6667, 0.2286], ["Si", 0.3333, 0.1667, 0.2286], ["Si", 0.5, 0.5, 0.2286], ["Si", 0.6667, 0.8333, 0.2286], ["Si", 0.5, 1.0, 0.2286], ["Si", 0.6667, 0.3333, 0.2286], ["Si", 0.8333, 0.6667, 0.2286], ["Si", 0.8333, 0.1667, 0.2286], ["C", 0.1667, 0.6667, 0.2429], ["C", 0.3333, 0.0, 0.2429], ["C", 0.1667, 0.1667, 0.2429], ["C", 0.3333, 0.5, 0.2429], ["C", 0.5, 0.8333, 0.2429], ["C", 0.5, 0.3333, 0.2429], ["C", 0.6667, 0.6667, 0.2429], ["C", 0.8333, 0.0, 0.2429], ["C", 0.6667, 0.1667, 0.2429], ["C", 0.8333, 0.5, 0.2429], ["C", 0.0, 0.8333, 0.2429], ["C", 0.0, 0.3333, 0.2429], ["H", 0.1667, 0.6667, 0.2672], ["H", 0.3333, 0.0, 0.2672], ["H", 0.1667, 0.1667, 0.2672], ["H", 0.3333, 0.5, 0.2672], ["H", 0.5, 0.8333, 0.2672], ["H", 0.5, 0.3333, 0.2672], ["H", 0.6667, 0.6667, 0.2672], ["H", 0.8333, 0.0, 0.2672], ["H", 0.6667, 0.1667, 0.2672], ["H", 0.8333, 0.5, 0.2672], ["H", 0.0, 0.8333, 0.2672], ["H", 0.0, 0.3333, 0.2672], ["Hf", 0.9151, 0.1286, 0.8034], ["Hf", 0.0299, 0.7541, 0.8136], ["O", 0.6608, 0.3432, 0.6584], ["O", 0.4595, 0.5838, 0.9011], ["N", 0.6837, 0.8537, 0.9618], ["N", 0.4846, 0.9678, 0.7726], ["O", 0.2671, 0.555, 0.8624], ["O", 0.3315, 0.3544, 0.731], ["Hf", 0.5948, 0.4083, 0.8061], ["O", 0.1711, 0.5123, 0.7135], ["N", 0.64, 0.6367, 0.7703], ["Hf", 0.0495, 0.2409, 0.8723], ["O", 0.609, 0.8228, 0.8477], ["Hf", 0.6978, 0.8304, 0.7456], ["N", 0.2515, 0.7477, 0.9028], ["N", 0.9928, 0.3228, 0.8293], ["Hf", 0.8019, 0.9056, 0.8777], ["O", 0.018, 0.7205, 0.8629], ["O", 0.6539, 0.294, 0.7822], ["O", 0.4988, 0.684, 0.7228], ["N", 0.2935, 0.1185, 0.959], ["O", 0.4057, 0.3768, 0.7899], ["Hf", 0.8684, 0.3953, 0.8035], ["Hf", 0.2648, 0.1677, 0.8109], ["O", 0.1157, 0.9362, 0.9153], ["O", 0.0872, 0.1466, 0.7828], ["N", 0.5025, 0.0012, 0.9598], ["Hf", 0.2063, 0.492, 0.8172], ["N", 0.973, 0.9898, 0.663], ["O", 0.1862, 0.0037, 0.7146], ["Ca", 0.235, 0.9457, 0.8693], ["O", 0.6416, 0.1004, 0.8368], ["O", 0.9524, 0.5029, 0.7647], ["O", 0.1404, 0.8061, 0.9635], ["N", 0.1712, 0.8482, 0.6625], ["O", 0.665, 0.8555, 0.6605], ["O", 0.4268, 0.08, 0.9], ["N", 0.4421, 0.2376, 0.8405], ["Hf", 0.866, 0.3592, 0.9326], ["Hf", 0.6717, 0.7203, 0.8139], ["Hf", 0.1238, 0.1294, 0.9313], ["O", 0.8331, 0.66, 0.6606], ["N", 0.9011, 0.5418, 0.9049], ["Hf", 0.3537, 0.038, 0.684], ["O", 0.4944, 0.9941, 0.6597], ["Ca", 0.5012, 0.2979, 0.9356], ["O", 0.7321, 0.9187, 0.7917], ["O", 0.3507, 0.669, 0.9628], ["O", 0.1449, 0.9707, 0.8268], ["N", 0.7942, 0.7326, 0.904], ["Hf", 0.4156, 0.5297, 0.7604], ["Hf", 0.1772, 0.1583, 0.7404], ["O", 0.8289, 0.1743, 0.6579], ["Hf", 0.8721, 0.0753, 0.6893], ["Hf", 0.9648, 0.7279, 0.9284], ["O", 0.1516, 0.3213, 0.6587], ["Hf", 0.3189, 0.946, 0.9358], ["N", 0.8499, 0.2235, 0.7734], ["O", 0.3685, 0.8495, 0.8448], ["N", 0.8722, 0.8401, 0.7274], ["O", 0.9238, 0.0603, 0.8466], ["Hf", 0.8708, 0.6482, 0.7506], ["O", 0.8383, 0.7865, 0.8442], ["O", 0.3456, 0.1847, 0.6583], ["Ca", 0.324, 0.4602, 0.6874], ["O", 0.0136, 0.5007, 0.9628], ["Hf", 0.4246, 0.7492, 0.8785], ["O", 0.088, 0.595, 0.8227], ["Hf", 0.0086, 0.3774, 0.7407], ["O", 0.8258, 0.3058, 0.7146], ["N", 0.8185, 0.5954, 0.804], ["O", 0.4816, 0.1222, 0.7207], ["O", 0.6983, 0.3502, 0.9616], ["O", 0.3296, 0.8405, 0.7108], ["Hf", 0.985, 0.8329, 0.6888], ["N", 0.9873, 0.6526, 0.7101], ["O", 0.0343, 0.3903, 0.9006], ["O", 0.3014, 0.1095, 0.7695], ["O", 0.7132, 0.1966, 0.9055], ["N", 0.6858, 0.9881, 0.7187], ["Hf", 0.5086, 0.8348, 0.6905], ["N", 0.9366, 0.0777, 0.906], ["Hf", 0.5961, 0.2105, 0.8676], ["Hf", 0.6836, 0.0232, 0.9374], ["O", 0.1568, 0.2965, 0.9627], ["O", 0.1942, 0.452, 0.7726], ["O", 0.6164, 0.8622, 0.9042], ["O", 0.5886, 0.3998, 0.8904], ["O", 0.2328, 0.3172, 0.8384], ["Hf", 0.5256, 0.9153, 0.814], ["N", 0.0963, 0.7998, 0.7705], ["O", 0.7102, 0.4886, 0.7253], ["O", 0.4318, 0.6601, 0.8021], ["O", 0.7489, 0.3954, 0.8444], ["N", 0.3462, 0.6718, 0.6625], ["Hf", 0.2937, 0.9292, 0.7518], ["O", 0.5819, 0.5439, 0.8425], ["N", 0.8425, 0.1855, 0.961], ["O", 0.8233, 0.6747, 0.9629], ["N", 0.2391, 0.2704, 0.8993], ["Ca", 0.2448, 0.4925, 0.9317], ["Hf", 0.1584, 0.6584, 0.6869], ["Hf", 0.6247, 0.6846, 0.9338], ["O", 0.0229, 0.1946, 0.7216], ["Hf", 0.6485, 0.1442, 0.7471], ["O", 0.5102, 0.5029, 0.9609], ["Hf", 0.8056, 0.4615, 0.6909], ["Hf", 0.0881, 0.5867, 0.8772], ["O", 0.9944, 0.5062, 0.659], ["Hf", 0.7873, 0.5897, 0.8684], ["Hf", 0.4104, 0.3948, 0.87]]}, "definitions": "The barrier for holes is the channel's valence edge less the insulator's, and that for electrons is the insulator's conduction edge less the channel's. By our own rule, the glass's valence edge passes over one filled level for every 20 anions, which in oxides usually puts it 0.2 to 0.7 eV under the highest, and with nitrogen can put it further. Its conduction edge passes over up to as many empty levels that are spread over fewer than ten atoms.", "run_times": ["r²SCAN and HSE06 on the channel's crystal (8 atoms): 8 s on 16 vCPUs (Intel Xeon).", "melt, quench and vibrations of the glass with PET-MAD, 6 runs (106 atoms): 1,620 to 2,416 s each on 4 vCPUs (AMD EPYC).", "r²SCAN relaxation of the glass in the DFT code, 6 runs (106 atoms): 438 to 1,194 s each on 16 vCPUs (Intel Xeon).", "levels of the glass in the DFT code, once with HSE06 and twice with dielectric-dependent PBE0, 6 runs (106 atoms): 785 to 1,498 s each on 16 vCPUs (Intel Xeon).", "melt and quench of the insulator on the channel with PET-MAD, 10 runs (279 atoms): 1,269 to 1,679 s each on 16 vCPUs (AMD EPYC, Intel Xeon).", "r²SCAN relaxation of the stack in the DFT code, 10 runs (375 atoms): 412 to 892 s each on 16 vCPUs (Intel Xeon)."]}